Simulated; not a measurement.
{"formula": "In3AlO6", "space_group": "R-3", "property": "refractive index and optical absorption", "method": {"name": "r²SCAN by independent particles, moved to HSE06's gap, without excitons, local fields, phonons or spin–orbit coupling", "program": "dft", "known_error": "In our tests on 54 crystals with direct gaps over 1.2 eV, it missed the refractive index measured below the gap by 3% on average, while Abbe numbers were about a quarter too high, and absorption near the edge was often only half the measured."}, "notes": ["The onsets share the error of HSE06's gap. In our tests on 31 oxides and halides of Zn, Cd, Ga, In, Ge, Sn or Sb, HSE06's gap was nearly always narrower than the measured one, by 0.55 eV on average.", "The remaining notes are on the crystal's structure and ground state.", "The gap of an oxide of Zn, Cd, In or tetravalent Sn in r²SCAN is often half the real one."], "values": {"refractive_index_at_long_wavelengths": 1.92, "electronic_permittivity": 3.71, "refractive_index_at_589_nm": 1.97, "refractive_index_at_589_nm_by_polarisation": {"across c": 1.97, "along c": 1.96}, "birefringence_at_long_wavelengths": 0.015, "birefringence_at_589_nm": 0.016, "abbe_number": 30, "onset_of_direct_absorption_at_1_per_μm_eV": 3.87, "onset_above_band_gap_eV": 0.53, "onset_of_direct_absorption_at_10_per_μm_eV": 4.48, "direct_absorption_at_589_nm_per_μm": 0, "efficiency_of_an_ideal_solar_cell_0.5_μm_thick_by_direct_absorption_percent": 0.3}, "structure": {"cell": {"a": 8.849, "c": 10.463}, "sites": [["In", "18f", 0.0422, 0.2669, 0.2066], ["Al", "3a", 0, 0, 0], ["Al", "3b", 0, 0, 0.5], ["O", "18f", 0.0247, 0.1979, 0.4031], ["O", "18f", 0.0266, 0.1829, 0.8878]], "relaxed_in": "r²SCAN", "starting_structure": "a calculated one from the Alexandria database"}, "ground_state": {"method": "r²SCAN", "program": "dft", "energy_above_hull_meV_per_atom": 25, "magnetic_order": "none"}, "notes_on_the_results": {"notes": ["Every transition is moved up by 0.98 eV, which makes the least direct gap 3.49 eV, as in HSE06. The band gap in HSE06 is 3.34 eV, and without phonons nothing is absorbed between the two.", "The transition across r²SCAN's least direct gap, at Γ, is forbidden or nearly so: its Kane energy 2|p|²/m is under 0.01 eV. The first transition at that point whose mean Kane energy is 1 eV or more lies 0.37 eV higher.", "Direct absorption that is under 1 per μm, but can still matter in a thick piece, begins at the least direct gap of 3.49 eV.", "Some polarisation reaches 1 per μm at 3.84 eV, and at 3.94 eV all of them do, a spread of 0.10 eV. By axis, it is first reached at 3.94 eV across c and 3.84 eV along c.", "Up to 10 eV, the mean ε₂, smoothed, has a peak of 2.8 at 8.0 eV."]}, "run_times": {"this_property": ["HSE06 single point with band energies (20 atoms, 54 k-points, bands at 2 k-points): 2.4 min on 16 vCPUs (Intel Xeon).", "r²SCAN single point with independent-particle optics, 2 runs (20 atoms, 81 k-points): 9 s (1 k-point for the optics, 30 empty bands) and 2.3 min (55 empty bands) on 4 vCPUs (AMD EPYC).", "Together these used 48 vCPU-minutes."]}}